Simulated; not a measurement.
{"formula": "UH8C14O6", "space_group": "C2/m", "property": "orbital make-up of the electronic states", "method": {"name": "r²SCAN+rVV10, with Löwdin's projections of the states", "program": "our DFT code", "known_error": "In our tests on 61 crystals, our DFT code and VASP agreed within 0.05 eV on a centre and 1 point on a share nine times in ten, but another choice of orbitals often changes a share by 10 to 60% of itself, and typically moves a centre by 0.1 eV, or by 0.3 for an early metal's d and 0.7 for a metal's p."}, "notes": ["Our DFT code projects the states on free atoms' orbitals, made orthogonal by Löwdin's method, and our own script averages over energy, so counts and shares are approximate.", "A shell's centre is the mean energy of the middle 80% of its filled states, over all its element's atoms, and its marks are the means around their 10% and 90% points. Its count includes its share of the bonds, so a formally empty shell has one too.", "What a shell has below the lowest energy that is counted, as in the 2s bands of N, O and F, is left out, so its count can be short.", "Energies are from the valence-band top, and states are counted down to −12 eV. A shell may have gaps between its marks, so its centre is a mean and needn't be a level. Weight in a distant band can pull a mark far out, and the centre too.", "In reality the 5f states of U are much changed by spin–orbit coupling and by correlation, which are left out, so their figures are only a rough guide.", "The shares of the highest filled and the lowest empty state are means over any states that are degenerate with them. Those within 0.3 eV can differ, since a flatter band nearby can outweigh that state.", "The rest of the states lies in shells that aren't named, such as most elements' outer s, or in no orbital, as between the atoms. Most metals' empty p shells aren't projected on, so their neighbours' counts and shares take in part of that weight.", "The d shell of U is wide enough to take in part of the neighbours' states, so its weight in the filled states can be too high.", "The remaining notes are on the crystal's structure and ground state.", "The gap in r²SCAN+rVV10 is typically 20 to 30% too narrow, by our tests.", "With spin–orbit coupling a gap in r²SCAN+rVV10 is usually too narrow, so it needn't be nearer the real one than the gap without."], "values": {"filled_shells": {"U 6d": {"electrons_per_atom": 1.7, "centre_eV": -4.37, "lower_mark_eV": -8.2, "upper_mark_eV": -2.5}, "U 5f": {"electrons_per_atom": 2.6, "centre_eV": -2.46, "lower_mark_eV": -4.6, "upper_mark_eV": -1.3}, "H 1s": {"electrons_per_atom": 0.7, "centre_eV": -5.48, "lower_mark_eV": -9.5, "upper_mark_eV": -2.6}, "C 2p": {"electrons_per_atom": 2.7, "centre_eV": -4.63, "lower_mark_eV": -9.4, "upper_mark_eV": -0.8}, "O 2p": {"electrons_per_atom": 4.5, "centre_eV": -3.61, "lower_mark_eV": -7.4, "upper_mark_eV": -1.7}}, "shares_within_0.3_eV_of_the_valence_band_top_percent": {"C 2p": 90, "O 2p": 8, "U 5f": 1, "the rest": 1}, "shares_within_0.3_eV_of_the_conduction_band_bottom_percent": {"U 5f": 94, "C 2p": 3, "O 2p": 2, "the rest": 1}, "shares_of_the_highest_filled_state_percent": {"C 2p": 90, "O 2p": 9, "the rest": 1}, "shares_of_the_lowest_empty_state_percent": {"U 5f": 89, "C 2p": 9, "O 2p": 1, "the rest": 1}}, "structure": {"cell": {"a": 8.88, "b": 14.51, "c": 5.223, "beta": 106.78}, "sites": [["U", "2a", 0, 0, 0], ["H", "8j", 0.1308, 0.2664, 0.2139], ["H", "8j", 0.1335, 0.4342, 0.2147], ["C", "4h", 0, 0.1537, 0.5], ["C", "4h", 0, 0.255, 0.5], ["C", "4h", 0, 0.4491, 0.5], ["C", "8j", 0.0733, 0.3039, 0.3386], ["C", "8j", 0.0741, 0.3991, 0.3404], ["O", "4i", 0.202, 0, 0.0113], ["O", "8j", 0.0475, 0.1115, 0.3253]], "relaxed_in": "r²SCAN+rVV10", "starting_structure": "a measured one from the Crystallography Open Database"}, "ground_state": {"method": "r²SCAN+rVV10", "program": "our DFT code", "energy_above_hull_meV_per_atom": 191, "magnetic_order": "none"}, "run_times": {"this_property": ["Our DFT code, r²SCAN+rVV10 single point with density of states (29 atoms, 80 k-points, 704-point k-mesh for the density of states): 1.8 min on 16 vCPUs (Intel Xeon)."]}}